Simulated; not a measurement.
{"formula": "BaSrMgP2", "space_group": "Cmc2_1", "property": "Seebeck coefficient against doping and temperature", "of": {"carriers": "holes"}, "method": {"name": "Boltzmann equation at a constant relaxation time, on HSE06's bands with spin–orbit coupling, as our own script fitted them to its levels and r²SCAN's", "program": "The DFT code and BoltzTraP2 26.3.1", "known_error": "In our only tests with gaps over 1 eV in r²SCAN, on three oxides and TiCoSb, whose gaps reach 2.2 eV, it fell short of all 14 measured coefficients, typically by a third. Our checks add no k-points between the lines that a note describes, so a value can occasionally be off by several times what they show, above all where many bands cross near an edge, as in a supercell."}, "notes": ["Each mass is that of one parabolic band with as many holes and the same conductivity or Seebeck coefficient.", "The values without an axis are for grains of all orientations side by side.", "While one sign of carrier conducts, the coefficient depends on how the relaxation time changes with energy, and not on its length. The second set of values has scattering in proportion to the density of states, which in doped crystals missed measurements by more, nearly always falling short, and sometimes had the wrong sign.", "Doping only moves the Fermi level in the static crystal's bands, which is crude at 10²¹ per cm³. Phonon drag and polarons are left out, and whether the crystal can be so doped or so heated isn't calculated.", "The remaining notes are on the crystal's structure and ground state.", "The gap in r²SCAN+rVV10 is typically 20 to 30% too narrow, by our tests."], "values": {"net_doping_per_cm3": [1e+18, 1e+19, 1e+20, 1e+21], "seebeck_coefficient_microvolt_per_K": {"300 K": [483, 290, 133, 58], "600 K": [615, 419, 237, 103], "900 K": [693, 495, 303, 140]}, "seebeck_coefficient_with_scattering_by_density_of_states_microvolt_per_K": {"300 K": [414, 221, 62, 16], "600 K": [518, 322, 139, 32], "900 K": [590, 392, 202, 57]}, "seebeck_coefficient_by_axis_microvolt_per_K": {"a": {"300 K": [476, 283, 124, 54], "600 K": [604, 407, 226, 99], "900 K": [683, 485, 294, 136]}, "b": {"300 K": [492, 299, 145, 52], "600 K": [626, 430, 246, 105], "900 K": [702, 504, 311, 145]}, "c": {"300 K": [503, 310, 153, 72], "600 K": [645, 448, 264, 111], "900 K": [714, 516, 322, 144]}}, "conductivity_over_relaxation_time_1e18_per_ohm_m_s": {"300 K": [0.034, 0.33, 2.8, 19], "600 K": [0.026, 0.25, 2.4, 18], "900 K": [0.02, 0.2, 2.0, 16]}, "conductivity_over_relaxation_time_by_axis_1e18_per_ohm_m_s": {"a": {"300 K": [0.069, 0.67, 5.4, 32], "600 K": [0.048, 0.47, 4.3, 30], "900 K": [0.036, 0.36, 3.5, 26]}, "b": {"300 K": [0.018, 0.18, 1.6, 12], "600 K": [0.015, 0.15, 1.5, 11], "900 K": [0.013, 0.13, 1.2, 10]}, "c": {"300 K": [0.014, 0.14, 1.4, 14], "600 K": [0.013, 0.13, 1.3, 12], "900 K": [0.012, 0.12, 1.2, 11]}}, "undoped_seebeck_coefficient_microvolt_per_K": {"900 K": -410}, "undoped_seebeck_coefficient_with_scattering_by_density_of_states_microvolt_per_K": {"900 K": -731}, "undoped_seebeck_coefficient_by_axis_microvolt_per_K": {"a": {"900 K": -408}, "b": {"900 K": -278}, "c": {"900 K": -526}}, "undoped_conductivity_over_relaxation_time_1e18_per_ohm_m_s": {"900 K": 8.4e-05}, "undoped_conductivity_over_relaxation_time_by_axis_1e18_per_ohm_m_s": {"a": {"900 K": 0.00015}, "b": {"900 K": 4.6e-05}, "c": {"900 K": 5.6e-05}}, "undoped_carriers_of_each_sign_per_cm3": {"900 K": 1300000000000000.0}, "fermi_level_below_the_valence_band_top_eV": {"300 K": [-0.08, -0.02, 0.07, 0.23], "600 K": [-0.23, -0.11, 0.02, 0.21], "900 K": [-0.42, -0.24, -0.05, 0.17]}, "conductivity_mass_in_electron_masses": {"300 K": [0.83, 0.85, 1.0, 1.5], "600 K": [1.1, 1.1, 1.2, 1.6], "900 K": [1.4, 1.4, 1.4, 1.8]}, "seebeck_mass_in_electron_masses": {"300 K": [0.92, 0.94, 1.1, 2.0], "600 K": [1.3, 1.3, 1.4, 1.9], "900 K": [1.6, 1.6, 1.6, 1.8]}, "highest_power_factor_over_relaxation_time_1e10_W_per_m_K2_s": {"300 K": 6.8, "600 K": 20, "900 K": 31}, "doping_at_that_power_factor_per_cm3": {"300 K": 7e+20, "600 K": 7e+20, "900 K": 8e+20}, "seebeck_coefficient_at_that_power_factor_microvolt_per_K": {"300 K": 70, "600 K": 123, "900 K": 152}, "with_a_coefficient_of_at_least_100_microvolt_per_K": {"highest_power_factor_over_relaxation_time_1e10_W_per_m_K2_s": {"300 K": 5.8}, "doping_at_that_power_factor_per_cm3": {"300 K": 2e+20}, "seebeck_coefficient_at_that_power_factor_microvolt_per_K": {"300 K": 100}}, "gap_of_these_bands_eV": 1.79}, "structure": {"cell": {"a": 4.344, "b": 16.009, "c": 8.121}, "sites": [["Ba", "4a", 0, 0.054, 0], ["Sr", "4a", 0, 0.2009, 0.3403], ["Mg", "4a", 0, 0.4037, 0.1381], ["P", "4a", 0, 0.1785, 0.7039], ["P", "4a", 0, 0.4456, 0.8125]], "relaxed_in": "r²SCAN+rVV10", "starting_structure": "a calculated one, made by putting other elements into a structure from the Materials Project or the Crystallography Open Database and relaxing it with the learned potential PET-OMat"}, "ground_state": {"method": "r²SCAN+rVV10", "program": "dft", "energy_above_hull_meV_per_atom": 49, "magnetic_order": "none"}, "notes_on_the_results": {"notes": ["The bands are r²SCAN's, corrected by a fit to HSE06's own levels at 42 k-points. Near the edges the fit misses a point that is left out of it by about 7 meV, on average.", "The bands have a gap of 1.79 eV, against a gap of 1.45 eV in r²SCAN with spin–orbit coupling.", "Within 0.3 eV of their top, the valence bands have maxima at Γ (one valley), at Γ (one valley, 0.12 eV lower), at Γ (one valley, 0.27 eV lower) and at the zone-boundary point k = (0, 0, 0.5) (one valley, in one spin–orbit branch, 0.29 eV lower). Here k is in the reciprocal axes of the conventional cell. Valleys with a barrier of under 15 meV between them count as one. Where the coupling parts the spins, a valley that is named for a point may lie beside it. Where two bands cross, the interpolation can make the crossing look like a valley.", "The sums count the calculated bands' states within 1.2 eV of the band edges, with BoltzTraP2's limit on the Fermi function's argument (fd._FD_XMAX) set to 60. For the second set, our script finds the mean squared velocity at each energy in bins of 0.005 meV, on up to eight randomly shifted k-meshes.", "BoltzTraP2 interpolated the bands from 458 k-points that symmetry leaves distinct, and misses further points near the edges by about 1 meV. The crystal's lattice planes lie up to 8.1 Å apart, so each k-point near a band edge was put on a line of 16 across the zone, at right angles to those planes. As a check, the sums were repeated with lines of half as many, and with a Fourier series that is smoother from one line to the next, each time with other random shifts. That changes the given tables of Seebeck coefficients and conductivities by 3% or less, with a coefficient's size taken as at least 86 μV/K and at most 500.", "The undoped values hang on the gap, and the coefficient above all on the assumption that electrons and holes have the same relaxation time. At 900 K they hold only for a perfect crystal, since a real one's defects can outnumber so few carriers. At 300 and 600 K so few carriers cross the gap that they aren't given.", "The highest power factor is sought among the dopings of 10¹⁷ to 10²¹ per cm³ that give the coefficient the carriers' own sign, and leave the Fermi level within 0.5 eV of the gap. At 300 K its coefficient is under 100 μV/K in size, so the carriers' own conduction of heat would leave a poor thermoelectric.", "The remaining notes are on the crystal's structure and ground state.", "The crystal lies 49 meV per atom above another structure of this formula, one from OQMD in space group Cmc2_1 too but with its atoms arranged differently."]}, "run_times": {"this_property": ["r²SCAN single point, 2 runs (10 atoms): 11 s (40 k-points) and 18 s (160 k-points) on 4 vCPUs (AMD EPYC).", "r²SCAN single point with band energies, 2 runs (10 atoms, 40 k-points): 11 s (bands at 8 k-points) and 21 s (bands at 45 k-points) on 4 vCPUs (AMD EPYC).", "r²SCAN+SOC single point with band energies, 5 runs (10 atoms, 40 k-points): from 15 s (bands at 37 k-points) to 73 s (bands at 107 k-points) on 16 vCPUs, summing to 2.4 min.", "Gaussian-process model of a hybrid's correction to the bands, 3 runs: 1 to 4 s each on 4 vCPUs (AMD EPYC), summing to 7 s.", "HSE06+SOC single point with band energies, 2 runs (10 atoms, 36 k-points, light settings): 2.1 min (bands at 12 k-points) and 2.1 min (bands at 18 k-points) on 16 vCPUs (AMD EPYC).", "r²SCAN+SOC single point with band energies, 2 runs (10 atoms, 40 k-points): 78 s (bands at 148 k-points) and 2.6 min (bands at 147 k-points) on 16 vCPUs (Intel Xeon).", "BoltzTraP2, band interpolation and Boltzmann transport, 3 runs (10 atoms, 24 bands): from 26 s (458 irreducible k-points) to 31 s (330 irreducible k-points) on 4 vCPUs (AMD EPYC), summing to 84 s.", "BoltzTraP2, band interpolation and search for valleys (10 atoms, 24 bands, 169 irreducible k-points): 3 s on 4 vCPUs (AMD EPYC).", "Together these used 3.0 vCPU-hours."]}}